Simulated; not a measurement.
{"formula": "TaW2Mo8", "space_group": "C2/m", "property": "plasma frequency and Fermi velocity", "method": {"name": "r²SCAN", "program": "The DFT code and BoltzTraP2 26.3.1", "known_error": "In our tests on 28 metals, its plasma frequencies missed the measured ones by 13% in the median and were mostly too high, most of all in the magnets Fe and FeSn, at 1.7 and 2.6 times the measured."}, "notes": ["The sums over the Fermi surface are at 300 K, without spin–orbit coupling. The plasma frequency is Drude's, unscreened. All electrons are taken to have one mean free path λ, which isn't calculated. Correlations that make electrons heavier are left out."], "caution": "Some of these results are doubtful; see the notes after them.", "values": {"plasma_frequency_eV": 6.63, "rms_fermi_velocity_1e5_m_per_s": 7.77, "resistivity_times_mean_free_path_1e-16_ohm_m2": 9.18, "lowest_plasma_frequency_eV": 6.29, "highest_plasma_frequency_eV": 6.98, "resistivity_times_mean_free_path_along_best_axis_1e-16_ohm_m2": 8.65, "resistivity_times_mean_free_path_along_worst_axis_1e-16_ohm_m2": 9.81}, "structure": {"cell": {"a": 13.048, "b": 4.479, "c": 6.898, "beta": 120.03}, "sites": [["Ta", "2a", 0, 0, 0], ["W", "4i", 0.2718, 0, 0.3632], ["Mo", "4i", 0.0911, 0, 0.4563], ["Mo", "4i", 0.1829, 0, 0.9076], ["Mo", "4i", 0.3619, 0, 0.8167], ["Mo", "4i", 0.4551, 0, 0.2736]], "relaxed_in": "r²SCAN", "starting_structure": "a calculated one from the Alexandria database"}, "ground_state": {"method": "r²SCAN", "program": "dft", "energy_above_hull_meV_per_atom": 4, "magnetic_order": "none"}, "notes_on_the_results": {"notes": ["The plasma frequency is 6.98 eV along b, 6.59 at 13° from the normal to the bc plane and 6.29 at 13° from c, with a root mean square of 6.63. On their own k-mesh, these sums have 0.44 states per eV and atom at the Fermi level.", "The resistivity times λ is 8.65 × 10⁻¹⁶ Ω m² along b, 9.16 at 16° from the normal to the bc plane and 9.81 at 16° from c, with a harmonic mean of 9.18.", "A check of the slopes at some points suggests that the interpolation makes the plasma frequency about 6% too low."]}, "run_times": {"this_property": ["r²SCAN single point with band energies, 32 runs (11 atoms, 270 k-points): from 12 s (bands at 137 k-points) to 48 s (bands at 1,114 k-points) on 16 vCPUs (AMD EPYC), summing to 16 min.", "BoltzTraP2, band interpolation and Boltzmann transport, 4 runs (11 atoms, 7 bands): from 9 s (137 irreducible k-points) to 36 s (2,496 irreducible k-points) on 4 vCPUs (AMD EPYC), summing to 70 s.", "BoltzTraP2, band interpolation and Boltzmann transport, 2 runs (11 atoms, 7 bands): 2.5 min (7,454 irreducible k-points) and 14 min (15,594 irreducible k-points) on 32 vCPUs (AMD EPYC).", "Together these used 13 vCPU-hours."]}}